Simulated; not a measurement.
{"formula": "W2MoTe2Se4", "space_group": "P3m1", "property": "band gap", "method": {"name": "HSE06, without phonons or spin–orbit coupling, but for the values that name the coupling", "program": "dft", "known_error": "In our tests on 27 semiconductors to which it gave under 1 eV, HSE06 missed the measured gap by 0.2 eV on average."}, "notes": ["The change that spin–orbit coupling makes to the gap is from HSE06 made self-consistent with it.", "In our tests on 16 gaps under 4 eV, HSE06 with the coupling was 0.2 eV narrower than measured on average, and it can be 1 eV narrower in an ionic crystal.", "The remaining notes are on the crystal's structure and ground state.", "The ground state's two gaps alone don't show whether spin–orbit coupling has inverted the bands."], "caution": "The crystal's structure or ground state is in some doubt; see the notes after the results.", "values": {"band_gap_eV": 0.81, "gap_type": "direct", "valence_top_at": "H", "conduction_bottom_at": "H", "least_direct_gap_eV": 0.81, "band_gap_with_spin_orbit_eV": 0.51, "least_direct_gap_with_spin_orbit_eV": 0.51}, "structure": {"cell": {"a": 3.376, "c": 20.868}, "sites": [["W", "1a", 0, 0, 0], ["W", "1b", "1/3", "2/3", 0.33], ["Mo", "1a", 0, 0, 0.6589], ["Te", "1a", 0, 0, 0.2406], ["Te", "1a", 0, 0, 0.4194], ["Se", "1b", "1/3", "2/3", 0.0786], ["Se", "1b", "1/3", "2/3", 0.5805], ["Se", "1b", "1/3", "2/3", 0.7371], ["Se", "1b", "1/3", "2/3", 0.9215]], "relaxed_in": "r²SCAN+rVV10", "starting_structure": "a calculated one from the Alexandria database"}, "ground_state": {"method": "r²SCAN+rVV10", "program": "dft", "energy_above_hull_meV_per_atom": 66, "band_gap_eV": 0.55, "band_gap_with_spin_orbit_eV": 0.33, "magnetic_order": "none"}, "notes_on_the_results": {"notes": ["The conduction bands are as low at K, to within 0.01 eV.", "The remaining notes are on the crystal's structure and ground state.", "Another structure of this formula, one from the Materials Project in space group P-6m2, lies 26 meV per atom below the crystal."]}, "run_times": {"this_property": ["HSE06 single point with band energies, 2 runs (9 atoms): 80 s (98 k-points, bands at 7 k-points) and 1.8 min (144 k-points, bands at 6 k-points) on 16 vCPUs (Intel Xeon).", "HSE06 single point, 2 runs (9 atoms): 26 s (144 k-points) and 33 s (98 k-points) on 16 vCPUs.", "HSE06+SOC single point with band energies (9 atoms, 98 k-points, bands at 2 k-points): 2.6 min on 32 vCPUs (AMD EPYC).", "Together these used 2.5 vCPU-hours."]}}